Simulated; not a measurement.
{"series": "CO through openings in graphene", "what_changes": "the opening", "about": "These values are gathered from the members' own records, and the series may have further members that aren't given here. A pair of members is compared in the methods that have both. The methods disagree on it if two put it in opposite orders, each by more than any stated margin, and it's otherwise too close to tell if one is within that margin. Signs are counted likewise. A percentage is null where the mean size is within the margin. Agreement between methods doesn't show that they're right.", "quantities": [{"quantity": "the highest saddle on the lowest way through that was found, over the free gas and the empty sheet (negative where it's no barrier to a molecule that comes from the gas), in eV", "methods_and_checks": ["Plane-wave PAW DFT in VASP 6.6.1, on a neutral, free-standing sheet. r²SCAN+rVV10 (in TaS₂ and NbS₂, rev-vdW-DF2) relaxed the minima and paths, which the learned potential PET-MAD-S 1.6 proposed, and the other functionals are single points at its structures. Energies are static, with no zero-point terms. This kind missed four of its five marks against measurements, in r²SCAN+rVV10, one of them only for want of two rates. The barriers out of bilayer silica's cage for Ar, Kr and Xe are 1% under, 11% over and 22% over those that we infer from release temperatures on Ru (Zhong et al., Adv. Funct. Mater. 29, 1806583), so their rise from Ar to Xe is 57% too steep. Ten wells on graphene are 19% deeper in all than values scaled from graphite's, and neon's twice as deep. Three wells' heights are within 4%. Of twelve measured limits on rates through perfect sheets, ten are met, and for two we have no rate. We found no measured barrier for a known vacancy, boundary or hole, so those are unchecked. The search can miss a lower path or minimum. Eight random cases were searched again, harder and from another seed: seven gave the same within 2 meV, and one a top 16% higher. In cells 1.8 times as large, three cases on graphene and h-BN had tops and wells within 7%. The other functionals are at the main one's lattice constant, so part of their spread is strain. In graphene and h-BN, RPBE gains about 0.8 eV for each Å by which the sheet's bonds lengthen in all, which can be most of a low barrier, and rev-vdW-DF2 a third of that. On the chalcogenides that turns the relaxations' noise into up to 0.01 eV, or all of helium's well. "], "members": [{"member": "no defect", "note": "There is no barrier to give, as the learned potential found no way on which the gas came through whole and left the sheet's atoms in their places. DFT didn't test that."}, {"member": "a six-atom hole (one ring)", "note": "There is no barrier to give, as no path gave a reliable top. On the quicker settings the roughly relaxed images of one rise to about +0.14 eV from the free gas, though they may have skipped a higher point, or lie over a lower way. The search met a minimum in which the gas has broken, 4.29 eV under the free gas in r²SCAN+rVV10, which includes any change in the sheet's own form. The barrier to that wasn't calculated."}, {"member": "a six-atom hole (one ring) whose 6 rim atoms are replaced by N", "note": "The search met a minimum in which the gas has bonded to the sheet, 0.27 eV over the free gas in r²SCAN+rVV10, which includes any change in the sheet's own form. The barrier to that wasn't calculated. At the top the sheet's bonds are 0.08 Å shorter in all than when it is empty. By a fit across our cases, that alone raises RPBE+D3(0)'s value by about 0.1 eV, as the sheet isn't at its own lattice constant, so the spread here isn't that of the fully relaxed methods.", "r²SCAN+rVV10": 0.177, "HSE06+D3(BJ)": 0.22, "rev-vdW-DF2": 0.282, "RPBE+D3(0)": 0.347}, {"member": "a six-atom hole (one ring) whose 6 rim atoms are replaced by O", "r²SCAN+rVV10": 0.017, "HSE06+D3(BJ)": 0.08, "rev-vdW-DF2": 0.104, "RPBE+D3(0)": 0.172}, {"member": "a six-atom hole (one ring) whose 6 rim atoms each carry one H", "r²SCAN+rVV10": 1.66, "HSE06+D3(BJ)": 1.81, "rev-vdW-DF2": 1.65, "RPBE+D3(0)": 1.53}, {"member": "a ten-atom hole (two fused rings) whose 8 rim atoms each carry one H", "note": "At the top the sheet's bonds are 0.36 Å longer in all than when it is empty. By a fit across our cases, that alone lowers RPBE+D3(0)'s value by about 0.3 eV, as the sheet isn't at its own lattice constant, so the spread here isn't that of the fully relaxed methods.", "r²SCAN+rVV10": 0.205, "HSE06+D3(BJ)": 0.318, "rev-vdW-DF2": 0.173, "RPBE+D3(0)": -0.044}, {"member": "a 16-atom hole (four rings, fused as in pyrene) whose 10 rim atoms are replaced by O", "note": "In r²SCAN+rVV10 the path's images show no hump of over 0.02 eV, so no saddle was climbed. 2 of the proposed minima didn't relax in DFT, and could be lower."}, {"member": "a 16-atom hole (four rings, fused as in pyrene) whose 10 rim atoms each carry one F", "note": "In r²SCAN+rVV10 the path's images show no hump of over 0.02 eV, so no saddle was climbed."}], "agreement": {"margin": 0.05, "all methods": {"on_each_member's_sign": {"agree": 2, "disagree": 0, "too_close_to_tell": 2}, "on_each_pair's_order": {"agree": 4, "disagree": 2}}, "HSE06+D3(BJ) against r²SCAN+rVV10": {"on_each_member's_sign": {"agree": 3, "disagree": 0, "too_close_to_tell": 1}, "on_each_pair's_order": {"agree": 5, "disagree": 0, "too_close_to_tell": 1}, "mean_difference": 0.0923, "mean_absolute_difference_as_percent_of_the_mean_size": 17.9, "mean_absolute_difference_in_changes_between_members_as_percent_of_their_mean_size": 7.5}, "rev-vdW-DF2 against r²SCAN+rVV10": {"on_each_member's_sign": {"agree": 3, "disagree": 0, "too_close_to_tell": 1}, "on_each_pair's_order": {"agree": 5, "disagree": 0, "too_close_to_tell": 1}, "mean_difference": 0.0375, "mean_absolute_difference_as_percent_of_the_mean_size": 11.4, "mean_absolute_difference_in_changes_between_members_as_percent_of_their_mean_size": 10.2}, "RPBE+D3(0) against r²SCAN+rVV10": {"on_each_member's_sign": {"agree": 2, "disagree": 0, "too_close_to_tell": 2}, "on_each_pair's_order": {"agree": 4, "disagree": 1, "too_close_to_tell": 1}, "mean_difference": -0.0135, "mean_absolute_difference_as_percent_of_the_mean_size": 34.2, "mean_absolute_difference_in_changes_between_members_as_percent_of_their_mean_size": 31.1}}}, {"quantity": "the lowest unbonded minimum that was found at the opening before any hump of the way through, from above, over the free gas and the empty sheet (negative where it binds), in eV", "methods_and_checks": ["Plane-wave PAW DFT in VASP 6.6.1, on a neutral, free-standing sheet. r²SCAN+rVV10 (in TaS₂ and NbS₂, rev-vdW-DF2) relaxed the minima and paths, which the learned potential PET-MAD-S 1.6 proposed, and the other functionals are single points at its structures. Energies are static, with no zero-point terms. This kind missed four of its five marks against measurements, in r²SCAN+rVV10, one of them only for want of two rates. The barriers out of bilayer silica's cage for Ar, Kr and Xe are 1% under, 11% over and 22% over those that we infer from release temperatures on Ru (Zhong et al., Adv. Funct. Mater. 29, 1806583), so their rise from Ar to Xe is 57% too steep. Ten wells on graphene are 19% deeper in all than values scaled from graphite's, and neon's twice as deep. Three wells' heights are within 4%. Of twelve measured limits on rates through perfect sheets, ten are met, and for two we have no rate. We found no measured barrier for a known vacancy, boundary or hole, so those are unchecked. The search can miss a lower path or minimum. Eight random cases were searched again, harder and from another seed: seven gave the same within 2 meV, and one a top 16% higher. In cells 1.8 times as large, three cases on graphene and h-BN had tops and wells within 7%. The other functionals are at the main one's lattice constant, so part of their spread is strain. In graphene and h-BN, RPBE gains about 0.8 eV for each Å by which the sheet's bonds lengthen in all, which can be most of a low barrier, and rev-vdW-DF2 a third of that. On the chalcogenides that turns the relaxations' noise into up to 0.01 eV, or all of helium's well. "], "members": [{"member": "no defect", "r²SCAN+rVV10": -0.13, "HSE06+D3(BJ)": -0.136, "rev-vdW-DF2": -0.126, "RPBE+D3(0)": -0.127}, {"member": "a six-atom hole (one ring)", "r²SCAN+rVV10": -0.14, "HSE06+D3(BJ)": -0.153, "rev-vdW-DF2": -0.129, "RPBE+D3(0)": -0.128}, {"member": "a six-atom hole (one ring) whose 6 rim atoms are replaced by N", "r²SCAN+rVV10": -0.21, "HSE06+D3(BJ)": -0.204, "rev-vdW-DF2": -0.199, "RPBE+D3(0)": -0.191}, {"member": "a six-atom hole (one ring) whose 6 rim atoms are replaced by O", "r²SCAN+rVV10": -0.146, "HSE06+D3(BJ)": -0.149, "rev-vdW-DF2": -0.142, "RPBE+D3(0)": -0.141}, {"member": "a six-atom hole (one ring) whose 6 rim atoms each carry one H", "r²SCAN+rVV10": -0.195, "HSE06+D3(BJ)": -0.195, "rev-vdW-DF2": -0.173, "RPBE+D3(0)": -0.198}, {"member": "a ten-atom hole (two fused rings) whose 8 rim atoms each carry one H", "r²SCAN+rVV10": -0.145, "HSE06+D3(BJ)": -0.151, "rev-vdW-DF2": -0.128, "RPBE+D3(0)": -0.16}, {"member": "a 16-atom hole (four rings, fused as in pyrene) whose 10 rim atoms each carry one F", "r²SCAN+rVV10": -0.185, "rev-vdW-DF2": -0.137, "RPBE+D3(0)": -0.119}], "agreement": {"margin": 0.02, "all methods": {"on_each_member's_sign": {"agree": 7, "disagree": 0}, "on_each_pair's_order": {"agree": 9, "disagree": 2, "too_close_to_tell": 10}}, "rev-vdW-DF2 against r²SCAN+rVV10": {"on_each_member's_sign": {"agree": 7, "disagree": 0}, "on_each_pair's_order": {"agree": 9, "disagree": 0, "too_close_to_tell": 12}, "mean_difference": 0.0167, "mean_absolute_difference_as_percent_of_the_mean_size": 10.2, "mean_absolute_difference_in_changes_between_members_as_percent_of_their_mean_size": 44.6}, "RPBE+D3(0) against r²SCAN+rVV10": {"on_each_member's_sign": {"agree": 7, "disagree": 0}, "on_each_pair's_order": {"agree": 9, "disagree": 2, "too_close_to_tell": 10}, "mean_difference": 0.0124, "mean_absolute_difference_as_percent_of_the_mean_size": 10.7, "mean_absolute_difference_in_changes_between_members_as_percent_of_their_mean_size": 75.9}, "HSE06+D3(BJ) against r²SCAN+rVV10": {"on_each_member's_sign": {"agree": 6, "disagree": 0}, "on_each_pair's_order": {"agree": 8, "disagree": 0, "too_close_to_tell": 7}, "mean_difference": -0.00367, "mean_absolute_difference_as_percent_of_the_mean_size": 3.5, "mean_absolute_difference_in_changes_between_members_as_percent_of_their_mean_size": 20.5}}}]}